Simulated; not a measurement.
{"formula": "Zr2Pt2Au", "space_group": "P4/mbm", "property": "plasma frequency and Fermi velocity", "method": {"name": "r²SCAN", "program": "The DFT code and BoltzTraP2 26.3.1", "known_error": "In our tests on 28 metals, its plasma frequencies missed the measured ones by 13% in the median and were mostly too high, most of all in the magnets Fe and FeSn, at 1.7 and 2.6 times the measured."}, "notes": ["BoltzTraP2 interpolated the bands from 728 irreducible k-points. The sums over the Fermi surface are at 300 K, without spin–orbit coupling. The plasma frequency is Drude's, unscreened. All electrons are taken to have one mean free path λ, which isn't calculated. Correlations that make electrons heavier are left out."], "structure": {"cell": {"a": 7.493, "c": 3.355}, "sites": [["Zr", "4g", 0.1707, 0.6707, 0], ["Pt", "4h", 0.3695, 0.8695, 0.5], ["Au", "2b", 0, 0, 0.5]], "relaxed_in": "r²SCAN", "starting_structure": "a calculated one from the Alexandria database"}, "values": {"plasma_frequency_eV": 4.24, "rms_fermi_velocity_1e5_m_per_s": 4.61, "resistivity_times_mean_free_path_1e-16_ohm_m2": 13.6, "lowest_plasma_frequency_eV": 3.63, "highest_plasma_frequency_eV": 5.25, "resistivity_times_mean_free_path_along_best_axis_1e-16_ohm_m2": 10.2, "resistivity_times_mean_free_path_along_worst_axis_1e-16_ohm_m2": 16.3}, "ground_state": {"method": "r²SCAN", "program": "dft", "energy_above_hull_meV_per_atom": 81, "magnetic_order": "none"}, "notes_on_the_results": {"notes": ["The plasma frequency is 3.63 eV in the ab plane and 5.25 along c, with a root mean square of 4.24. On their own k-mesh, these sums have 0.61 states per eV and atom at the Fermi level.", "The resistivity times λ is 16.3 × 10⁻¹⁶ Ω m² in the ab plane and 10.2 along c, with a harmonic mean of 13.6."]}, "run_times": {"this_property": ["r²SCAN single point with band energies (10 atoms, 224 k-points, bands at 54 k-points): 17 s on 4 vCPUs (AMD EPYC).", "r²SCAN single point with band energies, 6 runs (10 atoms, 224 k-points): from 9 s (bands at 120 k-points) to 22 s (bands at 728 k-points) on 16 vCPUs (AMD EPYC), summing to 79 s.", "BoltzTraP2, band interpolation and Boltzmann transport, 4 runs (10 atoms, 8 bands): from 6 s (54 irreducible k-points) to 8 s (728 irreducible k-points) on 4 vCPUs (Intel Xeon), summing to 28 s.", "Together these used 24 vCPU-minutes."]}}